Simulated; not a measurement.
{"formula": "MgFePt2", "space_group": "P4/mmm", "property": "relaxed structure and formation energy", "method": {"name": "r²SCAN", "program": "our DFT code", "known_error": "On magnetic metals in our tests, it missed measured formation enthalpies by 0.08 eV per atom and volumes by 2% on average. Its competing phases and elements may have used any of our builds. Put on one zero, their energies agreed within 0.13 meV per atom in nine of ten, but about one magnetic run in fifty ended in another state."}, "notes": ["A learned potential took the relaxation's first steps, and DFT finished it. No distortion of lower symmetry was looked for, except any that an order of spins or orbitals brings, so the crystal may be unstable against one.", "The values with spin–orbit coupling rest on a further run, with no atom moved and the spins started along c. All the others leave it out. In our tests on six compounds, our DFT code and VASP differed by 0.01 eV per atom on average in the coupling's effect on the formation energy.", "The hull is built from a list of measured and predicted phases of these elements, in the same method. Most of those were relaxed by a learned potential and then loosely by DFT, which in a few left the potential's cell as it was.", "In our tests the cohesive energies of 22 transition metals missed by 0.4 eV per atom on average, and a compound carries its elements' errors in proportion.", "The states at the Fermi level are averaged over about 0.1 eV.", "The formation energy is relative to hcp Mg, ferromagnetic bcc Fe and fcc Pt.", "r²SCAN puts the magnetic metals Cr, Fe and Co too low in energy beside many of their compounds, so one that has been made can seem unstable, most of all where that element is among its competing phases. In our tests, the formation energies of CoSb, Co₂P, Zr₂Co, HfCo₂, FeGe, FeSi and Cr₃Si lay about 0.1 to 0.2 eV per atom above measured ones, but those of Pt's alloys with Cr or Fe (CrPt₃, FePt, FePt₃ and Fe₃Pt) lay about as far below.", "r²SCAN can give a metal moments that are too large, or that the real one lacks, and can choose the wrong order."], "caution": "Some of these results are doubtful; see the notes after them.", "structure": {"cell": {"a": 2.874, "c": 7.176}, "sites": [["Mg", "1a", 0, 0, 0], ["Fe", "1b", 0, 0, 0.5], ["Pt", "2h", 0.5, 0.5, 0.267]], "relaxed_in": "r²SCAN", "before_relaxation": {"source": "a calculated one from the Alexandria database", "space_group": "P4/mmm", "cell": {"a": 2.869, "c": 7.282}, "sites": [["Mg", "1a", 0, 0, 0], ["Fe", "1b", 0, 0, 0.5], ["Pt", "2h", 0.5, 0.5, 0.2609]]}}, "values": {"formation_energy_eV_per_atom": -0.596, "energy_above_hull_meV_per_atom": 31, "cohesive_energy_eV_per_atom": 5.03, "band_gap_eV": 0.0, "states_at_fermi_level_per_eV_per_atom": 0.24, "unenhanced_sommerfeld_coefficient_mJ_per_K2_per_mol_of_atoms": 0.56, "density_g_per_cm3": 13.18, "volume_Å3_per_atom": 14.82, "magnetic_order": "antiferromagnetic", "kind_of_order_is_decided_in_this_method": false, "net_moment_μB_per_formula_unit": 0.0, "formation_energy_with_spin_orbit_eV_per_atom": -0.573, "band_gap_with_spin_orbit_eV": 0.0, "states_at_fermi_level_with_spin_orbit_per_eV_per_atom": 0.25, "dimensions_of_bonding": 3, "is_polar": false, "nearest_neighbours_Å": {"Fe–Pt": 2.63, "Mg–Pt": 2.79}, "neighbours": {"Mg": "8 Pt at 2.79 Å and 4 Mg at 2.87 Å [cuboctahedron]", "Fe": "8 Pt at 2.63 Å and 4 Fe at 2.87 Å [cuboctahedron]", "Pt": "4 Fe at 2.63 Å, 4 Mg at 2.79 Å and 4 Pt at 2.87 Å [cuboctahedron]"}, "shortest_distances_of_other_pairs_Å": {"Mg–Fe": 3.59}, "lowest_mixture_of_other_formulas": [{"formula": "FePt", "space_group": "P4/mmm", "share_of_atoms": 0.5, "formation_energy_eV_per_atom": -0.341, "structure_is_from": "the Materials Project"}, {"formula": "MgPt", "space_group": "P4/mmm", "share_of_atoms": 0.5, "formation_energy_eV_per_atom": -0.912, "structure_is_by_analogy": true}], "energy_above_that_mixture_meV_per_atom": 31}, "notes_on_the_results": {"notes": ["Another structure of this formula, one built by analogy with a form of MgMnPt₂, in space group I4/mmm, lies 52 meV per atom above the crystal.", "The magnetic order is undecided, since the lowest states are too close to rank with confidence.", "Against the structure on which the magnetic orders were first compared, the lowest one's relaxation shifts atoms by up to 0.04 Å.", "It has no gap, as the valence and conduction bands overlap, by at least 0.23 eV.", "With spin–orbit coupling it has no gap, as the valence and conduction bands overlap by at least 0.14 eV. Without it there is none, as they overlap by at least 0.23 eV. The two overlaps come from different k-points, so a change in them needn't all be the coupling's."]}, "run_times": {"relaxation_and_ground_state": ["The learned potential PET-OMat, first guess at the structure, which DFT may not use (4 atoms): 7 s on 4 vCPUs (AMD EPYC).", "Our DFT code, r²SCAN single point, 13 runs: from 6 s (4 atoms, 144 k-points, spin-polarised) to 28 s (16 atoms, 196 k-points, spin-polarised, light settings) on 4 vCPUs (AMD EPYC), summing to 2.7 min.", "Our DFT code, r²SCAN single point, 3 runs (spin-polarised): from 15 s (16 atoms, 192 k-points, light settings) to 17 s (8 atoms, 1,728 k-points) on 16 vCPUs (AMD EPYC), summing to 49 s.", "Our DFT code, r²SCAN relaxation (4 atoms, 648 k-points, spin-polarised, 5 steps): 14 s on 4 vCPUs (AMD EPYC).", "Our DFT code, r²SCAN relaxation, 4 runs (spin-polarised): from 12 s (8 atoms, 400 k-points, 5 steps) to 16 s (4 atoms, 3,456 k-points, 6 steps) on 16 vCPUs (AMD EPYC), summing to 56 s.", "Our DFT code, r²SCAN single point with band energies, 4 runs (8 atoms, 1,728 k-points, spin-polarised): from 16 s (bands at 22 k-points) to 32 s (bands at 545 k-points) on 16 vCPUs (AMD EPYC), summing to 85 s.", "Our DFT code, r²SCAN single point with density of states (8 atoms, 147 k-points, 1,176-point k-mesh for the density of states, spin-polarised): 24 s on 4 vCPUs (AMD EPYC).", "Our DFT code, r²SCAN+SOC single point with density of states (8 atoms, 147 k-points, 1,176-point k-mesh for the density of states): 22 s on 16 vCPUs (AMD EPYC).", "Our DFT code, r²SCAN+SOC single point with band energies (8 atoms, 147 k-points, bands at 11 k-points): 31 s on 4 vCPUs (AMD EPYC).", "Together these used 73 vCPU-minutes."]}}